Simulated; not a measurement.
{"formula": "Rb2CrF5", "space_group": "Pnma", "property": "surface energy and band edges", "of": {"face": "(1 0 0)", "termination": "Rb (out of RbCr), with 2 F at 0.36 Å, F at 0.48 Å, Cr (out of RbCr) at 1.45 Å, Rb2F4 at 2.63 Å and RbCr at 3.78 Å beneath it as cut"}, "method": {"name": "r²SCAN+U (U = 1 eV on Cr) on a slab, with HSE06 for the band edges that are marked so", "program": "dft", "known_error": "Magnets with a gap are untested, and on ten faces of other crystals ionisation energies were on average 0.8 eV too low in r²SCAN and 0.4 eV off in HSE06, and up to 1.7 and 1.1 too low. No slab in those tests had a U."}, "notes": ["The slab was started in the crystal's magnetic order, and no other was tried at the face.", "The band edges are the crystal's own, and leave out the face's states in the gap.", "The moments are sizes, for each element's outermost atoms, however deep those lie. Each is within a sphere whose radius is about 0.4 of its atom's shortest bond, so a change in that bond at the face changes the value by that alone.", "The cut isn't flat, but goes round some atoms.", "The cut breaks 29.0 Rb–F (2.83 to 3.31 Å) bonds per nm², for the two new faces together.", "With a U, the d or f electrons at a face may have several states, and no other was sought.", "The slab is bare and stoichiometric. A learned potential (PET-OMat) chose its cut and starting positions, from which r²SCAN+U relaxed it, with its middle held. A reconstruction may have been missed.", "The remaining notes are on the crystal's structure and ground state.", "In our tests on five chlorides and bromides, the gap in r²SCAN with a U was up to 1.5 eV too narrow. We have tested no fluoride, whose gap may be several eV too narrow.", "r²SCAN+U can choose the wrong magnetic order, or give one to a crystal that really has none."], "values": {"surface_energy_J_per_m2": 0.33, "ionisation_energy_eV": 5.77, "electron_affinity_eV": 1.8, "ionisation_energy_hse06_eV": 6.96, "electron_affinity_hse06_eV": 1.21, "gap_at_face_eV": 3.32, "filled_surface_states_above_valence_top_eV": 0.65, "tensile_surface_stress_averaged_over_directions_N_per_m": 0.1, "outer_atoms_move_out_from_slab_middle_A": {"Rb": -0.02}, "moment_within_spheres_of_topmost_atoms_μB": {"Cr": 2.34}, "their_moment_within_spheres_in_the_crystal_μB": {"Cr": 2.37}}, "structure": {"cell": {"a": 7.483, "b": 5.75, "c": 11.996}, "sites": [["Rb", "4c", 0.0103, 0.25, 0.2243], ["Rb", "4c", 0.352, 0.25, 0.9162], ["Cr", "4c", 0.3424, 0.25, 0.5618], ["F", "4a", 0, 0, 0], ["F", "4c", 0.2126, 0.25, 0.4235], ["F", "4c", 0.4863, 0.25, 0.6905], ["F", "8d", 0.1955, 0.0137, 0.6181]], "relaxed_in": "r²SCAN+U (U = 1 eV on Cr)", "starting_structure": "a measured one from the Crystallography Open Database", "slab": {"atoms": 96, "thickness_A": 22.5, "surface_cell": {"a": 5.75, "b": 12.0, "gamma": 90.0}}}, "ground_state": {"method": "r²SCAN+U", "program": "dft", "energy_above_hull_meV_per_atom": 0, "magnetic_order": "antiferromagnetic"}, "run_times": {"this_property": ["The learned potential PET-OMat, first guess at the structure, which DFT may not use (32 atoms): 9 s on 4 vCPUs (Intel Xeon).", "The learned potential PET-OMat, screening and relaxations of candidate slabs, 4 runs: from 82 s (at most 96 atoms, 1 face) to 6.8 min (at most 96 atoms, 12 faces) on 16 vCPUs (Intel Xeon), summing to 13 min.", "r²SCAN+U relaxation in a fixed cell, 6 runs (spin-polarised, cell with vacuum): from 33 s (32 atoms, 9 k-points, 4 steps) to 3.0 min (96 atoms, 6 k-points, 6 steps) on 16 vCPUs (AMD EPYC), summing to 11 min.", "r²SCAN+U single point, 11 runs (spin-polarised): from 20 s (32 atoms, 36 k-points) to 1.9 min (96 atoms, 8 k-points, cell with vacuum) on 16 vCPUs (AMD EPYC), summing to 11 min.", "r²SCAN+U single point (32 atoms, 6 k-points, spin-polarised, cell with vacuum): 59 s on 4 vCPUs (AMD EPYC).", "r²SCAN+U single point with band energies, 3 runs (spin-polarised, cell with vacuum): from 2.1 min (64 atoms, 12 k-points, bands at 22 k-points) to 5.0 min (96 atoms, 8 k-points, bands at 18 k-points) on 16 vCPUs (AMD EPYC), summing to 11 min.", "r²SCAN+U single point with band energies (32 atoms, 18 k-points, bands at 1 k-point, spin-polarised): 44 s on 4 vCPUs (AMD EPYC).", "HSE06 single point with band energies (32 atoms, 18 k-points, bands at 4 k-points, spin-polarised): 2.2 min on 16 vCPUs (AMD EPYC).", "HSE06 single point, 3 runs (spin-polarised, cell with vacuum): from 1.8 min (32 atoms, 6 k-points) to 5.4 min (64 atoms, 6 k-points) on 16 vCPUs (AMD EPYC), summing to 11 min.", "Together these used 16 vCPU-hours.", "These runs were for 3 cuts of its faces together."]}}